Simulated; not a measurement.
{"formula": "CdAs", "space_group": "Pbca", "property": "band gap", "method": {"name": "HSE06, without phonons or spin–orbit coupling, but for the values that name the coupling", "program": "dft", "known_error": "In our tests on 27 semiconductors to which it gave under 1 eV, HSE06 missed the measured gap by 0.2 eV on average."}, "notes": ["HSE06's band edges were sought on its k-mesh, at points where the ground state's bands lie at or near their edges, and where its own levels pointed to a narrower gap. So a place that symmetry doesn't fix is usually taken from those bands, and is only rough.", "Coordinates of k are in the reciprocal axes of the conventional cell."], "values": {"band_gap_eV": 0.63, "gap_type": "indirect", "valence_top_at": "near k = (0.44, 0, 0)", "conduction_bottom_at": "near k = (0.26, 0.19, 0.11)", "least_direct_gap_eV": 0.85, "least_direct_gap_at": "near k = (0.29, 0.13, 0.01)", "band_gap_with_spin_orbit_eV": 0.62}, "structure": {"cell": {"a": 6.038, "b": 7.852, "c": 8.086}, "sites": [["Cd", "8c", 0.0456, 0.1301, 0.1383], ["As", "8c", 0.1331, 0.5648, 0.9047]], "relaxed_in": "r²SCAN", "starting_structure": "a calculated one from the Materials Project"}, "ground_state": {"method": "r²SCAN", "program": "dft", "energy_above_hull_meV_per_atom": 11, "band_gap_eV": 0.41, "magnetic_order": "none"}, "notes_on_the_results": {"notes": ["At their nearest, the two edges' k-points lie 0.26 Å⁻¹ apart.", "The gap with spin–orbit coupling is HSE06's, less the 0.01 eV that the coupling takes from the gap in r²SCAN on this structure."]}, "run_times": {"this_property": ["HSE06 single point with band energies (16 atoms, 54 k-points, bands at 6 k-points): 66 s on 16 vCPUs (AMD EPYC).", "r²SCAN+SOC single point with band energies (16 atoms, 48 k-points, with a search for the band edges over many further k-points): 30 s on 16 vCPUs (AMD EPYC).", "Together these used 26 vCPU-minutes.", "Of these, the runs added for a study of the band edges with spin–orbit coupling (methods run: r²SCAN+SOC) used 8.0 vCPU-minutes.", "A calculation may also rest on runs that weren't added for it."]}}